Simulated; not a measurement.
{"formula": "K2CuF8", "space_group": "C2/m", "property": "band gap", "method": {"name": "HSE06, without phonons or spin–orbit coupling", "program": "dft", "known_error": "In our tests on 44 magnetic insulators of 3d metals, HSE06 missed the measured gap, mostly an edge of absorption, by 0.7 eV on average, and was usually too wide."}, "notes": ["HSE06 can hold up moments and open a false gap in a compound of more than divalent copper that is really a metal.", "Coordinates of k are in the reciprocal axes of the conventional cell.", "The remaining notes are on the crystal's structure and ground state.", "r²SCAN can choose the wrong magnetic order, or give one to a crystal that really has none."], "caution": "The crystal's structure or ground state is in some doubt; see the notes after the results.", "values": {"band_gap_eV": 2.31, "gap_type": "direct", "valence_top_at": "zone-boundary point k = (0.5, 0.5, 0)", "conduction_bottom_at": "zone-boundary point k = (0.5, 0.5, 0)", "least_direct_gap_eV": 2.31, "sizes_of_the_largest_moments_within_atomic_spheres_μB": {"Cu": 0.53, "F": 0.21}}, "structure": {"cell": {"a": 10.052, "b": 5.389, "c": 6.974, "beta": 116.49}, "sites": [["K", "4i", 0.2475, 0, 0.7241], ["Cu", "2a", 0, 0, 0], ["F", "4i", 0.1562, 0, 0.293], ["F", "4i", 0.4827, 0, 0.39], ["F", "8j", 0.0956, 0.231, 0.9304]], "relaxed_in": "r²SCAN", "starting_structure": "a calculated one from the Alexandria database"}, "ground_state": {"method": "r²SCAN", "program": "dft", "energy_above_hull_meV_per_atom": 46, "band_gap_eV": 0.58, "magnetic_order": "ferromagnetic", "kind_of_order_is_decided_in_this_method": false}, "notes_on_the_results": {"notes": ["Both edges belong to the majority spin.", "The valence bands are as high at a point near k = (0.05, 0.51, 0.44), to within 0.01 eV.", "The remaining notes are on the crystal's structure and ground state.", "The magnetic order is undecided, since the lowest states are too close to rank with confidence.", "The gap depends on the order: in r²SCAN and on the same k-points, another state, with opposed spins and no net moment, has a gap that is 0.12 eV wider."]}, "run_times": {"this_property": ["HSE06 single point with band energies (11 atoms, 45 k-points, bands at 6 k-points, spin-polarised): 47 s on 16 vCPUs (Intel Xeon)."]}}